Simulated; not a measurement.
{"formula": "Re2O7", "space_group": "P2_12_12_1", "property": "refractive index and optical absorption", "method": {"name": "r²SCAN+rVV10 by independent particles, moved to HSE06's gap, without excitons, local fields, phonons or spin–orbit coupling", "program": "dft", "known_error": "In our tests on 54 crystals with direct gaps over 1.2 eV, it missed the refractive index measured below the gap by 3% on average, while Abbe numbers were about a quarter too high, and absorption near the edge was often only half the measured."}, "notes": ["Local fields would lower the index and the absorption most for light polarised perpendicular to its layers. In our tests on four layered semiconductors, that index less the one within the layers was 0.2 to 0.6 too high, so a large birefringence may be half the real one, and a small one many times too small or of the wrong sign. If p, d or f levels of Re form a band edge, spin–orbit coupling mixes them, which can brighten a weak or forbidden transition, though not one that parity forbids, and can shrink the spread between polarisations.", "The onsets share the error of HSE06's gap. In our tests on 35 oxides of early transition metals to which it gave over 4 eV, HSE06's gap was always wider than the measured one, mostly an edge of absorption, by 1.0 eV on average.", "Coordinates of k are in the reciprocal axes of the conventional cell.", "The remaining notes are on the crystal's structure and ground state.", "The gap in r²SCAN+rVV10 is typically 20 to 30% too narrow, by our tests.", "With spin–orbit coupling a gap in r²SCAN+rVV10 is usually too narrow, so it needn't be nearer the real one than the gap without."], "caution": "Some of these results are doubtful; see the notes after them.", "structure": {"cell": {"a": 5.391, "b": 12.309, "c": 15.021}, "sites": [["Re", "4a", 0.0758, 0.2341, 0.1339], ["Re", "4a", 0.0767, 0.4805, 0.8735], ["Re", "4a", 0.1671, 0.0282, 0.8564], ["Re", "4a", 0.1775, 0.7771, 0.1353], ["O", "4a", 0.018, 0.2563, 0.272], ["O", "4a", 0.0229, 0.5072, 0.738], ["O", "4a", 0.0259, 0.2133, 0.0242], ["O", "4a", 0.0173, 0.4479, 0.9809], ["O", "4a", 0.0471, 0.7296, 0.0404], ["O", "4a", 0.0315, 0.9854, 0.9518], ["O", "4a", 0.0597, 0.294, 0.6551], ["O", "4a", 0.0715, 0.0451, 0.3401], ["O", "4a", 0.2295, 0.0844, 0.6266], ["O", "4a", 0.2349, 0.8341, 0.3611], ["O", "4a", 0.2364, 0.409, 0.3825], ["O", "4a", 0.2124, 0.6214, 0.3415], ["O", "4a", 0.214, 0.8702, 0.6602], ["O", "4a", 0.2612, 0.3457, 0.1339]], "relaxed_in": "r²SCAN+rVV10", "starting_structure": "a measured one from the Crystallography Open Database"}, "values": {"refractive_index_at_long_wavelengths": 2.19, "electronic_permittivity": 4.78, "refractive_index_at_589_nm": 2.27, "refractive_index_at_589_nm_by_polarisation": {"along a": 2.21, "along b": 2.31, "along c": 2.28}, "birefringence_at_long_wavelengths": 0.095, "birefringence_at_589_nm": 0.109, "abbe_number": 20, "onset_of_direct_absorption_at_1_per_μm_eV": 4.18, "onset_above_band_gap_eV": 0.04, "onset_of_direct_absorption_at_10_per_μm_eV": 4.45, "direct_absorption_at_589_nm_per_μm": 0, "efficiency_of_an_ideal_solar_cell_0.5_μm_thick_by_direct_absorption_percent": 0.0}, "ground_state": {"method": "r²SCAN+rVV10", "program": "dft", "energy_above_hull_meV_per_atom": 0, "magnetic_order": "none"}, "notes_on_the_results": {"notes": ["Every transition is moved up by 0.99 eV, which makes the least direct gap 4.17 eV, as in HSE06. The band gap in HSE06 is 4.14 eV, and without phonons nothing is absorbed between the two.", "The transition across r²SCAN+rVV10's least direct gap, at the zone-boundary point k = (0, 0.5, 0), is weak: its Kane energy 2|p|²/m is 0.07 eV, as a mean over polarisations (0.14 along a, 0.01 along b and 0.06 along c). Several states lie at each end, and the Kane energy is summed over those at one end. The first transition at that point whose mean Kane energy is 1 eV or more lies 0.59 eV higher.", "Some polarisation reaches 1 per μm at 4.17 eV, and at 4.27 eV all of them do, a spread of 0.10 eV. By axis, it is first reached at 4.17 eV along a, 4.27 eV along b and 4.18 eV along c.", "Up to 11 eV, the mean ε₂, smoothed by 0.1 eV, has peaks of 11 at 5.9 eV, 3.8 at 7.9 eV and 4.5 at 9.6 eV.", "Spin–orbit coupling, which is left out, narrows the least direct gap by 0.13 eV, and may move the onsets by as much.", "The remaining notes are on the crystal's structure and ground state.", "The ground state's band edges weren't searched for again with spin–orbit coupling, so its gap with that may be too wide."]}, "run_times": {"this_property": ["HSE06 single point with band energies (72 atoms, 6 k-points, bands at 7 k-points): 1.9 min on 32 vCPUs (Intel Xeon).", "r²SCAN+rVV10 single point with independent-particle optics (72 atoms, 20 k-points, 10-point k-mesh for the optics, 581 bands, k·p interpolation between the k-points): 2.0 min on 16 vCPUs (AMD EPYC).", "r²SCAN+rVV10 single point with independent-particle optics (72 atoms, 20 k-points, 1 k-point for the optics, 191 empty bands): 2.1 min on 16 vCPUs (AMD EPYC).", "Together these used 2.1 vCPU-hours."]}}